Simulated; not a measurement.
{"formula": "Zn4SeS3", "space_group": "P-43m", "property": "phonon-limited carrier mobility", "of": {"carriers": "electrons"}, "method": {"name": "Iterated Boltzmann equation with all phonons and electron–phonon matrix elements in PBEsol at the structure given, dipoles and quadrupoles included, on bands that our own script fitted to HSE06's, without spin–orbit coupling", "program": "ABINIT 10.8.3, and our DFT code for HSE06's bands", "known_error": "It leaves out defects, dopants and two-phonon scattering, and in our tests on ten mobilities it gave 0.7 to 3.2 times the measured value, and typically 1.7 times."}, "notes": ["The mobility is the ordered model's. Order can split the bands' edges, and scattering by disorder is left out, so the disordered alloy's may be several times lower.", "The remaining notes are on the crystal's structure and ground state.", "The gap in r²SCAN is typically 20 to 30% too narrow, by our tests."], "structure": {"cell": {"a": 5.459}, "sites": [["Zn", "4e", 0.2563, 0.2563, 0.2563], ["Se", "1a", 0, 0, 0], ["S", "3c", 0, 0.5, 0.5]], "relaxed_in": "r²SCAN", "starting_structure": "an ordered model of a disordered alloy, made by putting other elements into a structure from the Materials Project or the Crystallography Open Database and relaxing it with the learned potential PET-OMat"}, "values": {"drift_mobility_300K_cm2_per_V_s": 450, "weighted_mobility_300K_cm2_per_V_s": 38, "diffusion_coefficient_300K_cm2_per_s": 12, "momentum_relaxation_time_300K_fs": 52, "acoustic_branches_share_of_resistance_to_nearest_5_percent": 0, "conductivity_mass_300K_in_electron_masses": 0.2, "density_of_states_mass_of_all_valleys_300K_in_electron_masses": 0.19, "effective_density_of_states_300K_1e19_per_cm3": 0.21, "modelled_seebeck_coefficient_at_1e18_per_cm3_300K_microvolt_per_K": -240, "modelled_highest_power_factor_300K_microwatt_per_cm_K2": 4.4, "electronic_permittivity": 5.4, "static_permittivity": 8.6, "highest_phonon_energy_meV": 41}, "ground_state": {"method": "r²SCAN", "program": "our DFT code", "energy_above_hull_meV_per_atom": 8, "magnetic_order": "none"}, "notes_on_the_results": {"notes": ["The electrons lie in one valley at Γ.", "The permittivities are PBEsol's, with its gap widened by 1.31 eV, as much as HSE06 widens it between PBEsol's edges. 1/ε∞ − 1/ε₀, together with the polar phonons' energy, sets how strongly those of long wavelength scatter. At shorter wavelengths the scattering keeps more of PBEsol's own screening.", "The Seebeck coefficient and the power factor are from a model with these carriers alone, in which the conductivity is a power of the energy, fitted to the Boltzmann equation's solution. The power factor is the highest within the doping that the model covers, at about 2 × 10¹⁸ per cm³. The model leaves out scattering by dopants, screening by their carriers, and phonon drag. In our tests on 19 samples of seven crystals, within the doping that it covers, the model gave 0.3 to 1.4 times the measured Seebeck coefficients, and typically 0.8 times. It gave 1.2 to 6 times four measured power factors. Whether a crystal with so wide a gap can be doped that far isn't calculated.", "With PBEsol's own bands (conductivity mass 0.16 mₑ) and electronic permittivity (6.4), the mobility would be about 1.7 times as high. With a third as many wavevectors for the carriers, the mobility is 3% higher."]}, "run_times": {"this_property": ["ABINIT, PBEsol search for band valleys with its ground state (8 atoms): 5.6 min on 32 vCPUs (AMD EPYC).", "ABINIT, PBEsol DFPT electron–phonon coupling with its ground state and iterative Boltzmann mobilities (8 atoms, 3×3×3 q-mesh, k-meshes up to 76×76×76 near the band edge): 40 min on 60 vCPUs (Intel Xeon)."]}}